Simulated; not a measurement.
{"series": "Exchange of OEt in M(OEt)2 with NH3, in the gas", "what_changes": "the central atom, M", "about": "These values are gathered from the members' own records, and the series may have further members that aren't given here. A pair of members is compared in the methods that have both. The methods disagree on it if two put it in opposite orders, each by more than any stated margin, and it's otherwise too close to tell if one is within that margin. Signs are counted likewise. A percentage is null where the mean size is within the margin. Agreement between methods doesn't show that they're right.", "quantities": [{"quantity": "the reaction's enthalpy at 298 K, in kJ/mol", "methods_and_checks": ["Single points, in Gaussian bases, on PBE0-D3(BJ) structures, with shared vibrational and spin–orbit terms. CCSD(T) is in a triple-zeta basis, with MP2's correction to quadruple zeta. A member may never have been made. The check that follows covers only the members that are marked as within it. On 30 measured exchange enthalpies (nearly all the mean, per ligand, of replacing all of a centre's halides, methyls or hydrides with HF or water), ωB97M-V is off by a mean of 5 kJ/mol (11%), and passes the marks that were set beforehand."], "members": [{"member": "Mg(OEt)2", "ωB97M-V": 56.9, "PBE0-D3(BJ)": 57.8, "r²SCAN-D4": 61.6, "ωB97M(2)": 57.2, "CCSD(T)": 61.3}, {"member": "Zn(OEt)2", "ωB97M-V": 14.5, "PBE0-D3(BJ)": 14.6, "r²SCAN-D4": 19.0, "ωB97M(2)": 16.4, "CCSD(T)": 17.9}, {"member": "Se(OEt)2", "ωB97M-V": -3.5, "PBE0-D3(BJ)": -7.4, "r²SCAN-D4": -0.6, "ωB97M(2)": 0.3, "CCSD(T)": -1.2}, {"member": "Te(OEt)2", "ωB97M-V": 8.9, "PBE0-D3(BJ)": 6.3, "r²SCAN-D4": 12.1, "ωB97M(2)": 11.6, "CCSD(T)": 11.0}], "agreement": {"margin": 4.0, "all methods": {"on_each_member's_sign": {"agree": 3, "disagree": 0, "too_close_to_tell": 1}, "on_each_pair's_order": {"agree": 6, "disagree": 0}}, "PBE0-D3(BJ) against ωB97M-V": {"on_each_member's_sign": {"agree": 3, "disagree": 0, "too_close_to_tell": 1}, "on_each_pair's_order": {"agree": 6, "disagree": 0}, "mean_difference": -1.38, "mean_absolute_difference_as_percent_of_the_mean_size": 8.9, "mean_absolute_difference_in_changes_between_members_as_percent_of_their_mean_size": 9.2}, "r²SCAN-D4 against ωB97M-V": {"on_each_member's_sign": {"agree": 3, "disagree": 0, "too_close_to_tell": 1}, "on_each_pair's_order": {"agree": 6, "disagree": 0}, "mean_difference": 3.83, "mean_absolute_difference_as_percent_of_the_mean_size": 18.3, "mean_absolute_difference_in_changes_between_members_as_percent_of_their_mean_size": 3.6}, "ωB97M(2) against ωB97M-V": {"on_each_member's_sign": {"agree": 3, "disagree": 0, "too_close_to_tell": 1}, "on_each_pair's_order": {"agree": 6, "disagree": 0}, "mean_difference": 2.18, "mean_absolute_difference_as_percent_of_the_mean_size": 10.4, "mean_absolute_difference_in_changes_between_members_as_percent_of_their_mean_size": 6.0}, "CCSD(T) against ωB97M-V": {"on_each_member's_sign": {"agree": 3, "disagree": 0, "too_close_to_tell": 1}, "on_each_pair's_order": {"agree": 6, "disagree": 0}, "mean_difference": 3.05, "mean_absolute_difference_as_percent_of_the_mean_size": 14.6, "mean_absolute_difference_in_changes_between_members_as_percent_of_their_mean_size": 4.3}}}, {"quantity": "the saddle point's enthalpy over the separate reactants at 298 K, in kJ/mol", "methods_and_checks": ["Single points, in Gaussian bases, on PBE0-D3(BJ) structures, with shared vibrational and spin–orbit terms. CCSD(T) is in a triple-zeta basis, with MP2's correction to quadruple zeta. A member may never have been made. The check that follows covers only the members that are marked as within it. A check on 9 measured activation energies (of β-hydride elimination from alkyls of B, Al and Ga, and of the decay of SiH4, Si2H6 and GeH4) missed its marks, as only 5 gave a saddle in PBE0. With ωB97M-V added for such saddles, 9 of the same cases give one, and ωB97M-V is off by a mean of 10 kJ/mol (6.3%), and most on Si2H6, whose saddle lies under its products. Its changes between like molecules are 83% off, and too few are clear for a verdict. Any complex of the two reactants isn't calculated here. Where a Lewis acid meets a base such as NH3 or H2O, the barrier from their complex can be higher by 100 kJ/mol or more."], "members": [{"member": "Mg(OEt)2", "note": "The saddle lies below the separate reactants, which first bind to each other. In enthalpy the saddle lies below the separate products, so parting those takes more than this barrier.", "ωB97M-V": -35.2, "PBE0-D3(BJ)": -44.4, "r²SCAN-D4": -44.3, "ωB97M(2)": -34.9, "CCSD(T)": -34.1}, {"member": "Zn(OEt)2", "note": "The saddle lies below the separate reactants, which first bind to each other. In enthalpy the saddle lies below the separate products, so parting those takes more than this barrier.", "ωB97M-V": -5.6, "PBE0-D3(BJ)": -13.2, "r²SCAN-D4": -12.3, "ωB97M(2)": -3.3, "CCSD(T)": -11.4}, {"member": "Se(OEt)2", "ωB97M-V": 137.5, "PBE0-D3(BJ)": 122.1, "r²SCAN-D4": 113.7, "ωB97M(2)": 141.0, "CCSD(T)": 139.5}, {"member": "Te(OEt)2", "ωB97M-V": 76.1, "PBE0-D3(BJ)": 63.8, "r²SCAN-D4": 59.4, "ωB97M(2)": 78.7, "CCSD(T)": 77.0}], "agreement": {"margin": 4.0, "all methods": {"on_each_member's_sign": {"agree": 3, "disagree": 0, "too_close_to_tell": 1}, "on_each_pair's_order": {"agree": 6, "disagree": 0}}, "PBE0-D3(BJ) against ωB97M-V": {"on_each_member's_sign": {"agree": 4, "disagree": 0}, "on_each_pair's_order": {"agree": 6, "disagree": 0}, "mean_difference": -11.1, "mean_absolute_difference_as_percent_of_the_mean_size": 17.5, "mean_absolute_difference_in_changes_between_members_as_percent_of_their_mean_size": 4.4}, "r²SCAN-D4 against ωB97M-V": {"on_each_member's_sign": {"agree": 4, "disagree": 0}, "on_each_pair's_order": {"agree": 6, "disagree": 0}, "mean_difference": -14.1, "mean_absolute_difference_as_percent_of_the_mean_size": 22.1, "mean_absolute_difference_in_changes_between_members_as_percent_of_their_mean_size": 9.8}, "ωB97M(2) against ωB97M-V": {"on_each_member's_sign": {"agree": 3, "disagree": 0, "too_close_to_tell": 1}, "on_each_pair's_order": {"agree": 6, "disagree": 0}, "mean_difference": 2.18, "mean_absolute_difference_as_percent_of_the_mean_size": 3.4, "mean_absolute_difference_in_changes_between_members_as_percent_of_their_mean_size": 1.7}, "CCSD(T) against ωB97M-V": {"on_each_member's_sign": {"agree": 4, "disagree": 0}, "on_each_pair's_order": {"agree": 6, "disagree": 0}, "mean_difference": -0.45, "mean_absolute_difference_as_percent_of_the_mean_size": 3.9, "mean_absolute_difference_in_changes_between_members_as_percent_of_their_mean_size": 3.9}}}]}